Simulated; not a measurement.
{"series": "Adatoms at a close-packed step of Fe(110)", "what_changes": "the adatom", "about": "These values are gathered from the members' own records, and the series may have further members that aren't given here. A pair of members is compared in the methods that have both. The methods disagree on it if two put it in opposite orders, each by more than any stated margin, and it's otherwise too close to tell if one is within that margin. Signs are counted likewise. A percentage is null where the mean size is within the margin. Agreement between methods doesn't show that they're right.", "quantities": [{"quantity": "barrier for hopping along the step's foot, in eV", "methods_and_checks": ["Plane-wave PAW in the DFT code. Sites and paths were searched on a learned potential that was corrected to each member's first method, and were converged in every semilocal one, while any hybrid's values are single points. The steps lie only four to six rows apart, and wider terraces weren't tried. That, the slab's thinness and its k-mesh can each move a small value by a large part of itself. A barrier for hopping is the highest saddle on the lowest route that was found from the adatom's lowest site to a copy of it, less that site's energy. Against 5 measured barriers along steps, r²SCAN+rVV10's median error is 35% (0.27 eV), and against 10 measured Ehrlich–Schwoebel barriers it is 0.15 eV (120% of their mean size), with 0.68 eV the worst. PBEsol's are 39% and 136%, and RPBE's 30% and 98%. Always guessing the median measured value would err by 18% and 0.05 eV (44%), so both miss our marks. It was noticed afterwards that one measured descent probably counts from a trap at the step's brink. Counted so, r²SCAN+rVV10's median error falls to 0.10 eV (85%), which still misses. Real steps have kinks, at which descent can be easier."], "members": [{"member": "Mg", "note": "Its own record lists a doubt.", "RPBE": 0.096, "r²SCAN+rVV10": 0.081}, {"member": "Al", "note": "Its own record lists a doubt.", "RPBE": 0.23, "r²SCAN+rVV10": 0.249}, {"member": "Ti", "note": "Its own record lists a doubt.", "RPBE": 0.16, "r²SCAN+rVV10": 0.167}, {"member": "Cr", "note": "Its own record lists a doubt.", "RPBE": 0.167, "r²SCAN+rVV10": 0.146}, {"member": "Mn", "note": "Its own record lists a doubt.", "RPBE": 0.134, "r²SCAN+rVV10": 0.135}, {"member": "Fe", "RPBE": 0.266, "r²SCAN+rVV10": 0.291}, {"member": "Co", "RPBE": 0.315, "r²SCAN+rVV10": 0.353}, {"member": "Ni", "RPBE": 0.304, "r²SCAN+rVV10": 0.321}, {"member": "Cu", "RPBE": 0.209, "r²SCAN+rVV10": 0.254}, {"member": "Zn", "RPBE": 0.172, "r²SCAN+rVV10": 0.22}, {"member": "Zr", "note": "Its own record lists a doubt.", "RPBE": 0.16, "r²SCAN+rVV10": 0.195}, {"member": "Nb", "note": "Its own record lists a doubt.", "RPBE": 0.183, "r²SCAN+rVV10": 0.208}, {"member": "Rh", "note": "Its own record lists a doubt, and the adatom is only metastable on the surface.", "RPBE": 0.365, "r²SCAN+rVV10": 0.387}, {"member": "Ag", "RPBE": 0.143, "r²SCAN+rVV10": 0.183}, {"member": "In", "RPBE": 0.098, "r²SCAN+rVV10": 0.127}, {"member": "Sn", "RPBE": 0.16, "r²SCAN+rVV10": 0.203}, {"member": "Sb", "RPBE": 0.269, "r²SCAN+rVV10": 0.323}, {"member": "Hf", "RPBE": 0.204, "r²SCAN+rVV10": 0.261}, {"member": "Ta", "RPBE": 0.249, "r²SCAN+rVV10": 0.273}, {"member": "W", "RPBE": 0.283, "r²SCAN+rVV10": 0.317}, {"member": "Pt", "RPBE": 0.415, "r²SCAN+rVV10": 0.454}, {"member": "Au", "RPBE": 0.235, "r²SCAN+rVV10": 0.305}, {"member": "Bi", "note": "Its own record lists a doubt.", "RPBE": 0.201, "r²SCAN+rVV10": 0.248}], "agreement": {"margin": 0.02, "r²SCAN+rVV10 against RPBE": {"on_each_member's_sign": {"agree": 23, "disagree": 0}, "on_each_pair's_order": {"agree": 206, "disagree": 1, "too_close_to_tell": 46}, "mean_difference": 0.0297, "mean_absolute_difference_as_percent_of_the_mean_size": 15.0, "mean_absolute_difference_in_changes_between_members_as_percent_of_their_mean_size": 26.7}}}, {"quantity": "Ehrlich–Schwoebel barrier, by a hop, in eV", "methods_and_checks": ["Plane-wave PAW in the DFT code. Sites and paths were searched on a learned potential that was corrected to each member's first method, and were converged in every semilocal one, while any hybrid's values are single points. The steps lie only four to six rows apart, and wider terraces weren't tried. That, the slab's thinness and its k-mesh can each move a small value by a large part of itself. An Ehrlich–Schwoebel barrier is the descent's saddle less that of the terrace's hop. Against 5 measured barriers along steps, r²SCAN+rVV10's median error is 35% (0.27 eV), and against 10 measured Ehrlich–Schwoebel barriers it is 0.15 eV (120% of their mean size), with 0.68 eV the worst. PBEsol's are 39% and 136%, and RPBE's 30% and 98%. Always guessing the median measured value would err by 18% and 0.05 eV (44%), so both miss our marks. It was noticed afterwards that one measured descent probably counts from a trap at the step's brink. Counted so, r²SCAN+rVV10's median error falls to 0.10 eV (85%), which still misses. Real steps have kinks, at which descent can be easier."], "members": [{"member": "Mg", "note": "Its own record lists a doubt.", "RPBE": 0.701, "r²SCAN+rVV10": 0.935}, {"member": "Al", "note": "Its own record lists a doubt.", "RPBE": 0.752, "r²SCAN+rVV10": 0.92}, {"member": "Ti", "note": "Its own record lists a doubt.", "RPBE": 1.073, "r²SCAN+rVV10": 1.512}, {"member": "Cr", "note": "Its own record lists a doubt.", "RPBE": 0.894, "r²SCAN+rVV10": 0.993}, {"member": "Mn", "note": "Its own record lists a doubt.", "RPBE": 0.754, "r²SCAN+rVV10": 0.943}, {"member": "Fe", "RPBE": 1.018, "r²SCAN+rVV10": 1.318}, {"member": "Co", "RPBE": 1.114, "r²SCAN+rVV10": 1.4}, {"member": "Ni", "RPBE": 0.965, "r²SCAN+rVV10": 1.231}, {"member": "Cu", "RPBE": 0.557, "r²SCAN+rVV10": 0.806}, {"member": "Zn", "RPBE": 0.417, "r²SCAN+rVV10": 0.649}, {"member": "Nb", "note": "Its own record lists a doubt.", "RPBE": 1.4, "r²SCAN+rVV10": 1.762}, {"member": "Rh", "note": "Its own record lists a doubt, and the adatom is only metastable on the surface.", "RPBE": 1.159, "r²SCAN+rVV10": 1.565}, {"member": "Ag", "RPBE": 0.465, "r²SCAN+rVV10": 0.704}, {"member": "In", "RPBE": 0.518, "r²SCAN+rVV10": 0.708}, {"member": "Sn", "RPBE": 0.611, "r²SCAN+rVV10": 0.75}, {"member": "Sb", "RPBE": 0.639, "r²SCAN+rVV10": 0.855}, {"member": "Hf", "RPBE": 1.407, "r²SCAN+rVV10": 1.742}, {"member": "Ta", "RPBE": 1.574, "r²SCAN+rVV10": 1.975}, {"member": "W", "RPBE": 1.531, "r²SCAN+rVV10": 1.796}, {"member": "Au", "RPBE": 0.324, "r²SCAN+rVV10": 0.565}, {"member": "Bi", "note": "Its own record lists a doubt.", "RPBE": 0.606}], "agreement": {"margin": 0.02, "r²SCAN+rVV10 against RPBE": {"on_each_member's_sign": {"agree": 20, "disagree": 0}, "on_each_pair's_order": {"agree": 183, "disagree": 2, "too_close_to_tell": 5}, "mean_difference": 0.263, "mean_absolute_difference_as_percent_of_the_mean_size": 29.4, "mean_absolute_difference_in_changes_between_members_as_percent_of_their_mean_size": 23.2}}}, {"quantity": "Ehrlich–Schwoebel barrier, by exchange, in eV", "methods_and_checks": ["Plane-wave PAW in the DFT code. Sites and paths were searched on a learned potential that was corrected to each member's first method, and were converged in every semilocal one, while any hybrid's values are single points. The steps lie only four to six rows apart, and wider terraces weren't tried. That, the slab's thinness and its k-mesh can each move a small value by a large part of itself. An Ehrlich–Schwoebel barrier is the descent's saddle less that of the terrace's hop. Against 5 measured barriers along steps, r²SCAN+rVV10's median error is 35% (0.27 eV), and against 10 measured Ehrlich–Schwoebel barriers it is 0.15 eV (120% of their mean size), with 0.68 eV the worst. PBEsol's are 39% and 136%, and RPBE's 30% and 98%. Always guessing the median measured value would err by 18% and 0.05 eV (44%), so both miss our marks. It was noticed afterwards that one measured descent probably counts from a trap at the step's brink. Counted so, r²SCAN+rVV10's median error falls to 0.10 eV (85%), which still misses. Real steps have kinks, at which descent can be easier."], "members": [{"member": "Mg", "note": "Its own record lists a doubt.", "RPBE": 0.609, "r²SCAN+rVV10": 0.791}, {"member": "Al", "note": "Its own record lists a doubt.", "RPBE": 0.181, "r²SCAN+rVV10": 0.257}, {"member": "Ti", "note": "Its own record lists a doubt.", "RPBE": 0.57, "r²SCAN+rVV10": 0.685}, {"member": "Cr", "note": "Its own record lists a doubt.", "RPBE": 0.477, "r²SCAN+rVV10": 0.535}, {"member": "Mn", "note": "Its own record lists a doubt.", "RPBE": 0.363, "r²SCAN+rVV10": 0.502}, {"member": "Fe", "RPBE": 0.238, "r²SCAN+rVV10": 0.342}, {"member": "Co", "RPBE": 0.206, "r²SCAN+rVV10": 0.264}, {"member": "Ni", "RPBE": 0.256, "r²SCAN+rVV10": 0.258}, {"member": "Cu", "RPBE": 0.311, "r²SCAN+rVV10": 0.322}, {"member": "Zn", "RPBE": 0.412, "r²SCAN+rVV10": 0.447}, {"member": "Zr", "note": "Its own record lists a doubt.", "RPBE": 0.607}, {"member": "Nb", "note": "Its own record lists a doubt.", "RPBE": 0.549, "r²SCAN+rVV10": 0.677}, {"member": "Rh", "note": "Its own record lists a doubt, and the adatom is only metastable on the surface.", "RPBE": 0.123, "r²SCAN+rVV10": 0.082}, {"member": "Ag", "RPBE": 0.444, "r²SCAN+rVV10": 0.445}, {"member": "In", "RPBE": 0.458, "r²SCAN+rVV10": 0.45}, {"member": "Sn", "RPBE": 0.321, "r²SCAN+rVV10": 0.321}, {"member": "Sb", "RPBE": 0.185, "r²SCAN+rVV10": 0.198}, {"member": "Hf", "RPBE": 0.501, "r²SCAN+rVV10": 0.625}, {"member": "Ta", "RPBE": 0.43, "r²SCAN+rVV10": 0.551}, {"member": "W", "RPBE": 0.37, "r²SCAN+rVV10": 0.471}, {"member": "Pt", "RPBE": 0.046, "r²SCAN+rVV10": 0.011}, {"member": "Au", "RPBE": 0.228, "r²SCAN+rVV10": 0.18}], "agreement": {"margin": 0.02, "r²SCAN+rVV10 against RPBE": {"on_each_member's_sign": {"agree": 20, "disagree": 0, "too_close_to_tell": 1}, "on_each_pair's_order": {"agree": 182, "disagree": 10, "too_close_to_tell": 18}, "mean_difference": 0.0541, "mean_absolute_difference_as_percent_of_the_mean_size": 19.2, "mean_absolute_difference_in_changes_between_members_as_percent_of_their_mean_size": 43.1}}}, {"quantity": "energy at the step's foot, from the terrace, in eV", "methods_and_checks": ["Plane-wave PAW in the DFT code. Sites and paths were searched on a learned potential that was corrected to each member's first method, and were converged in every semilocal one, while any hybrid's values are single points. The steps lie only four to six rows apart, and wider terraces weren't tried. That, the slab's thinness and its k-mesh can each move a small value by a large part of itself. It is negative where the step's foot binds the adatom more strongly than the terrace does. It wasn't checked against measurements."], "members": [{"member": "Mg", "note": "Its own record lists a doubt.", "RPBE": -0.313, "r²SCAN+rVV10": -0.208}, {"member": "Al", "note": "Its own record lists a doubt.", "RPBE": -0.616, "r²SCAN+rVV10": -0.541}, {"member": "Ti", "note": "Its own record lists a doubt.", "RPBE": -0.536, "r²SCAN+rVV10": -0.42}, {"member": "Cr", "note": "Its own record lists a doubt.", "RPBE": -0.392, "r²SCAN+rVV10": -0.383}, {"member": "Mn", "note": "Its own record lists a doubt.", "RPBE": -0.438, "r²SCAN+rVV10": -0.221}, {"member": "Fe", "RPBE": -0.566, "r²SCAN+rVV10": -0.486}, {"member": "Co", "RPBE": -0.416, "r²SCAN+rVV10": -0.386}, {"member": "Ni", "RPBE": -0.339, "r²SCAN+rVV10": -0.32}, {"member": "Cu", "RPBE": -0.297, "r²SCAN+rVV10": -0.346}, {"member": "Zn", "RPBE": -0.277, "r²SCAN+rVV10": -0.278}, {"member": "Zr", "note": "Its own record lists a doubt.", "RPBE": -0.645, "r²SCAN+rVV10": -0.565}, {"member": "Nb", "note": "Its own record lists a doubt.", "RPBE": -0.542, "r²SCAN+rVV10": -0.448}, {"member": "Mo", "note": "Its own record lists a doubt, and the adatom is only metastable on the surface.", "RPBE": -0.48, "r²SCAN+rVV10": -0.445}, {"member": "Rh", "note": "Its own record lists a doubt, and the adatom is only metastable on the surface.", "RPBE": -0.454, "r²SCAN+rVV10": -0.475}, {"member": "Ag", "RPBE": -0.181, "r²SCAN+rVV10": -0.244}, {"member": "In", "RPBE": -0.323, "r²SCAN+rVV10": -0.393}, {"member": "Sn", "RPBE": -0.504, "r²SCAN+rVV10": -0.574}, {"member": "Sb", "RPBE": -0.468, "r²SCAN+rVV10": -0.518}, {"member": "Hf", "RPBE": -0.709, "r²SCAN+rVV10": -0.68}, {"member": "Ta", "RPBE": -0.654, "r²SCAN+rVV10": -0.588}, {"member": "W", "RPBE": -0.596, "r²SCAN+rVV10": -0.575}, {"member": "Ir", "note": "Its own record lists a doubt, and the adatom is only metastable on the surface.", "RPBE": -0.522, "r²SCAN+rVV10": -0.578}, {"member": "Pt", "RPBE": -0.372, "r²SCAN+rVV10": -0.407}, {"member": "Au", "RPBE": -0.187, "r²SCAN+rVV10": -0.295}, {"member": "Bi", "note": "Its own record lists a doubt.", "RPBE": -0.403, "r²SCAN+rVV10": -0.432}], "agreement": {"margin": 0.02, "r²SCAN+rVV10 against RPBE": {"on_each_member's_sign": {"agree": 25, "disagree": 0}, "on_each_pair's_order": {"agree": 235, "disagree": 28, "too_close_to_tell": 37}, "mean_difference": 0.017, "mean_absolute_difference_as_percent_of_the_mean_size": 13.6, "mean_absolute_difference_in_changes_between_members_as_percent_of_their_mean_size": 51.3}}}, {"quantity": "adsorption energy at the step's foot, in eV", "methods_and_checks": ["Plane-wave PAW in the DFT code. Sites and paths were searched on a learned potential that was corrected to each member's first method, and were converged in every semilocal one, while any hybrid's values are single points. The steps lie only four to six rows apart, and wider terraces weren't tried. That, the slab's thinness and its k-mesh can each move a small value by a large part of itself. An adsorption energy is from the clean slab and the free atom, and is negative where the atom binds. Against 26 measured adsorption energies of metal atoms, nearly all on metals, r²SCAN+rVV10's median error is 26% (0.53 eV; always guessing the measured median gives 15%), and it binds too strongly in 21. That misses our mark of 10%."], "members": [{"member": "Mg", "note": "Its own record lists a doubt.", "RPBE": -2.078, "r²SCAN+rVV10": -2.649}, {"member": "Al", "note": "Its own record lists a doubt.", "RPBE": -4.08, "r²SCAN+rVV10": -4.655}, {"member": "Ti", "note": "Its own record lists a doubt.", "RPBE": -5.631, "r²SCAN+rVV10": -5.672}, {"member": "Cr", "note": "Its own record lists a doubt.", "RPBE": -3.482, "r²SCAN+rVV10": -3.716}, {"member": "Mn", "note": "Its own record lists a doubt.", "RPBE": -3.308, "r²SCAN+rVV10": -3.545}, {"member": "Fe", "RPBE": -4.094, "r²SCAN+rVV10": -4.737}, {"member": "Co", "RPBE": -4.317, "r²SCAN+rVV10": -4.953}, {"member": "Ni", "RPBE": -4.296, "r²SCAN+rVV10": -4.92}, {"member": "Cu", "RPBE": -3.185, "r²SCAN+rVV10": -4.097}, {"member": "Zn", "RPBE": -1.437, "r²SCAN+rVV10": -2.247}, {"member": "Zr", "note": "Its own record lists a doubt.", "RPBE": -6.586, "r²SCAN+rVV10": -6.808}, {"member": "Nb", "note": "Its own record lists a doubt.", "RPBE": -6.477, "r²SCAN+rVV10": -6.617}, {"member": "Mo", "note": "Its own record lists a doubt, and the adatom is only metastable on the surface.", "RPBE": -4.943, "r²SCAN+rVV10": -4.838}, {"member": "Rh", "note": "Its own record lists a doubt, and the adatom is only metastable on the surface.", "RPBE": -5.304, "r²SCAN+rVV10": -6.22}, {"member": "Ag", "RPBE": -2.424, "r²SCAN+rVV10": -3.38}, {"member": "In", "RPBE": -2.936, "r²SCAN+rVV10": -3.763}, {"member": "Sn", "RPBE": -4.204, "r²SCAN+rVV10": -4.996}, {"member": "Sb", "RPBE": -4.192, "r²SCAN+rVV10": -4.894}, {"member": "Hf", "RPBE": -6.567, "r²SCAN+rVV10": -7.174}, {"member": "Ta", "RPBE": -7.3, "r²SCAN+rVV10": -7.749}, {"member": "W", "RPBE": -6.501, "r²SCAN+rVV10": -6.586}, {"member": "Ir", "note": "Its own record lists a doubt, and the adatom is only metastable on the surface.", "RPBE": -6.417, "r²SCAN+rVV10": -7.535}, {"member": "Pt", "RPBE": -5.731, "r²SCAN+rVV10": -7.021}, {"member": "Au", "RPBE": -3.289, "r²SCAN+rVV10": -4.507}, {"member": "Bi", "note": "Its own record lists a doubt.", "RPBE": -3.773, "r²SCAN+rVV10": -4.387}], "agreement": {"margin": 0.02, "r²SCAN+rVV10 against RPBE": {"on_each_member's_sign": {"agree": 25, "disagree": 0}, "on_each_pair's_order": {"agree": 275, "disagree": 21, "too_close_to_tell": 4}, "mean_difference": -0.605, "mean_absolute_difference_as_percent_of_the_mean_size": 13.6, "mean_absolute_difference_in_changes_between_members_as_percent_of_their_mean_size": 23.3}}}]}